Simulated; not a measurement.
{"formula": "IrPtGe2", "space_group": "Pmc2_1", "property": "plasma frequency and Fermi velocity", "method": {"name": "r²SCAN", "program": "The DFT code and BoltzTraP2 26.3.1", "known_error": "In our tests on 28 metals, its plasma frequencies missed the measured ones by 13% in the median and were mostly too high, most of all in the magnets Fe and FeSn, at 1.7 and 2.6 times the measured."}, "notes": ["BoltzTraP2 interpolated the bands from 270 irreducible k-points. The sums over the Fermi surface are at 300 K, without spin–orbit coupling. The plasma frequency is Drude's, unscreened. All electrons are taken to have one mean free path λ, which isn't calculated. Correlations that make electrons heavier are left out."], "values": {"plasma_frequency_eV": 3.83, "rms_fermi_velocity_1e5_m_per_s": 7.97, "resistivity_times_mean_free_path_1e-16_ohm_m2": 27.3, "lowest_plasma_frequency_eV": 2.84, "highest_plasma_frequency_eV": 5.2, "resistivity_times_mean_free_path_along_best_axis_1e-16_ohm_m2": 14.6, "resistivity_times_mean_free_path_along_worst_axis_1e-16_ohm_m2": 50.3}, "structure": {"cell": {"a": 3.682, "b": 6.225, "c": 5.566}, "sites": [["Ir", "2a", 0, 0.0463, 0], ["Pt", "2b", 0.5, 0.4464, 0.008], ["Ge", "2a", 0, 0.3267, 0.6867], ["Ge", "2b", 0.5, 0.1555, 0.3098]], "relaxed_in": "r²SCAN", "starting_structure": "a calculated one from the Open Quantum Materials Database"}, "ground_state": {"method": "r²SCAN", "program": "dft", "energy_above_hull_meV_per_atom": 0, "magnetic_order": "none"}, "notes_on_the_results": {"notes": ["The plasma frequency is 5.20 eV along a, 2.96 along b and 2.84 along c, with a root mean square of 3.83. On their own k-mesh, these sums have 0.14 states per eV and atom at the Fermi level.", "The resistivity times λ is 14.6 × 10⁻¹⁶ Ω m² along a, 46.4 along b and 50.3 along c, with a harmonic mean of 27.3."]}, "run_times": {"this_property": ["r²SCAN single point with band energies (8 atoms, 360 k-points, bands at 105 k-points): 33 s on 4 vCPUs (AMD EPYC).", "r²SCAN single point with band energies, 2 runs (8 atoms, 360 k-points): 15 s (bands at 270 k-points) and 17 s (bands at 320 k-points) on 16 vCPUs (AMD EPYC).", "BoltzTraP2, band interpolation and Boltzmann transport, 2 runs (8 atoms, 4 bands): 4 s (270 irreducible k-points) and 6 s (105 irreducible k-points) on 4 vCPUs (AMD EPYC).", "Together these used 11 vCPU-minutes."]}}